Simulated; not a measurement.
{"formula": "Rb5PaSe5", "space_group": "C2/m", "property": "effective masses", "method": {"name": "r²SCAN+rVV10 without spin–orbit coupling or phonons, as the bare bands' conductivity masses, averaged over each edge's carriers at 300 K", "program": "The DFT code and BoltzTraP2 26.3.1"}, "notes": ["A carrier's mass is the harmonic mean over directions.", "The distance to the next band is the least at one k-point, among the states within 0.1 eV of the edge.", "A density-of-states mass gives the effective density of states at 300 K, and can lie under the conductivity mass where a band isn't parabolic.", "Values are capped at 50 mₑ. A heavier mass is only rough, and the interpolation's noise can make it far too light.", "In reality an actinide's 5f bands are much changed by spin–orbit coupling and by correlation, which are left out, so the figures for any edge that is made of them are only a rough guide.", "Coordinates of k are in the reciprocal axes of the conventional cell.", "The remaining notes are on the crystal's structure and ground state.", "Few compounds of Pa have been made, so a missing competing phase is likelier than usual.", "The gap in r²SCAN+rVV10 is typically 20 to 30% too narrow, by our tests.", "With spin–orbit coupling a gap in r²SCAN+rVV10 is usually too narrow, so it needn't be nearer the real one than the gap without."], "caution": "Some of these results are doubtful; see the notes after them.", "structure": {"cell": {"a": 15.597, "b": 6.248, "c": 9.142, "beta": 110.53}, "sites": [["Rb", "2a", 0, 0, 0], ["Rb", "4i", 0.2982, 0, 0.1933], ["Rb", "4i", 0.3289, 0, 0.6697], ["Pa", "2c", 0, 0, 0.5], ["Se", "2d", 0, 0.5, 0.5], ["Se", "4i", 0.1318, 0, 0.3674], ["Se", "4i", 0.1365, 0, 0.7929]], "relaxed_in": "r²SCAN+rVV10", "starting_structure": "a calculated one from the Open Quantum Materials Database"}, "values": {"electron_mass_mₑ": "over 50", "electron_masses_by_direction_mₑ": {"along b": 29, "at 11° from a": "over 50", "at 11° from the normal to the ab plane": "over 50"}, "electron_density_of_states_mass_mₑ": 28, "effective_density_of_conduction_states_at_300_K_per_cm3": 3.7e+21, "conduction_bottom_at": "zone-boundary point k = (0.5, 0.5, −0.5)", "distance_to_the_next_conduction_band_eV": 0.05, "hole_mass_mₑ": 5.5, "hole_masses_by_direction_mₑ": {"along b": 3.6, "at 2° from c": 5.0, "at 2° from the normal to the bc plane": 14}, "hole_density_of_states_mass_mₑ": 13, "effective_density_of_valence_states_at_300_K_per_cm3": 1.1e+21, "valence_top_at": "zone-boundary point k = (1, 0, −0.5)", "distance_to_the_next_valence_band_eV": 0.0}, "ground_state": {"method": "r²SCAN+rVV10", "program": "dft", "energy_above_hull_meV_per_atom": 63, "magnetic_order": "none"}, "notes_on_the_results": {"notes": ["The conduction band comes within 0.02 eV of its bottom at the zone-boundary point k = (0.5, 0.5, 0) too.", "Electrons, whose edge lies at the zone-boundary point k = (0.5, 0.5, −0.5): 29.2 mₑ along b, 1900 at 11° from a and 4500 at 11° from the normal to the ab plane, with a harmonic mean of 86. Their band comes within 0.02 eV of that edge at the zone-boundary point k = (0.5, 0.5, 0), where the gap counts as direct. Their density-of-states mass, with all bands and valleys, is 28.1 mₑ. At the edge's own wavevector, the next band lies 0.06 eV higher. Among the states within 0.1 eV of the edge, that vertical distance falls to about 0.05 eV.", "The valence band comes within 0.02 eV of its top at the zone-boundary point k = (0.5, 0.5, 0) too."], "on_the_method": {"known_error": "We have no test on bands as narrow as its electrons' and holes', whose masses depend strongly on the functional, and whose real carriers often hop as small polarons."}}, "run_times": {"this_property": ["r²SCAN+rVV10 single point with band energies, 5 runs (11 atoms, 30 k-points): from 13 s (bands at 40 k-points) to 40 s (bands at 320 k-points) on 16 vCPUs (Intel Xeon), summing to 2.2 min.", "r²SCAN+rVV10 single point with band energies (11 atoms, 30 k-points, bands at 14 k-points): 24 s on 4 vCPUs (Intel Xeon).", "BoltzTraP2, band interpolation and Boltzmann transport (11 atoms, 11 bands, 568 irreducible k-points): 24 s on 4 vCPUs (AMD EPYC).", "Together these used 38 vCPU-minutes."]}}